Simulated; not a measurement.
{"formula": "BaTe", "space_group": "Pm-3m", "property": "quasiparticle band gap", "method": {"name": "G₀W₀ from r²SCAN, without phonons or spin–orbit coupling, but for the values that name the coupling", "program": "dft", "known_error": "In our tests on 16 semiconductors with heavy atoms, none an oxide, G₀W₀ from r²SCAN missed the measured band gap by 0.2 eV on average without spin–orbit coupling, and by 0.13 with it."}, "notes": ["For the gap with spin–orbit coupling, each band edge is moved as the coupling moves it in r²SCAN.", "The DFT code gives the quasiparticle levels, and our own scripts extrapolate them in plane waves and k-points and interpolate them onto a denser mesh of k-points.", "The remaining notes are on the crystal's structure and ground state.", "A real form can lie above another if it is made at high pressure or temperature. DFT can also misrank two forms, as r²SCAN puts rutile above anatase, and hcp Co above bcc."], "structure": {"cell": {"a": 4.211}, "sites": [["Ba", "1a", 0, 0, 0], ["Te", "1b", 0.5, 0.5, 0.5]], "relaxed_in": "r²SCAN+rVV10", "starting_structure": "a calculated one from the Materials Project"}, "values": {"band_gap_eV": 1.95, "gap_type": "indirect", "valence_top_at": "M", "conduction_bottom_at": "Γ", "least_direct_gap_eV": 2.22, "least_direct_gap_at": "M", "numerical_error_eV": 0.06, "quasiparticle_weight_at_valence_top": 0.78, "quasiparticle_weight_at_conduction_bottom": 0.8, "gap_between_the_same_states_in_r²SCAN_eV": 1.15, "gap_between_the_same_states_with_bare_exchange_eV": 6.5, "band_gap_with_spin_orbit_eV": 1.92, "least_direct_gap_with_spin_orbit_eV": 2.05}, "ground_state": {"method": "r²SCAN+rVV10", "program": "dft", "energy_above_hull_meV_per_atom": 140, "band_gap_eV": 1.11, "band_gap_with_spin_orbit_eV": 1.08, "magnetic_order": "none"}, "notes_on_the_results": {"notes": ["G₀W₀ starts from r²SCAN without rVV10, whose gap on this structure is 1.15 eV.", "On 256 k-points, with the screening and the empty bands cut off at 100 eV, G₀W₀'s gap is an unconverged 1.73 eV. Extrapolating the mesh, from 108 and 256 points, changes that by +0.02 eV. Extrapolating the basis, by runs with harder PAW files and cutoffs of up to 400 eV on a coarser mesh, and by a remainder that is fitted to higher cutoffs in small cells, changes it by +0.20 eV. The numerical error is about ±0.06 eV, mostly from the basis.", "The remaining notes are on the crystal's structure and ground state.", "The crystal lies 140 meV per atom above another structure of this formula, a measured one (COD 9008602) in space group Fm-3m."]}, "run_times": {"this_property": ["G₀W₀@r²SCAN quasiparticle energies with their ground state, 6 runs (2 atoms): from 4 s (2×2×2 k-mesh, 183 bands, 100 eV screening cutoff) to 38 s (2×2×2 k-mesh, 1,369 bands, 400 eV screening cutoff) on 4 vCPUs (Intel Xeon), summing to 97 s.", "r²SCAN+rVV10 single point with band energies (2 atoms, 128 k-points, bands at 23 k-points): 4 s on 4 vCPUs (Intel Xeon).", "r²SCAN single point, 2 runs (2 atoms): 5 s (128 k-points) and 6 s (500 k-points) on 4 vCPUs (AMD EPYC).", "r²SCAN single point with band energies, 2 runs (2 atoms, 128 k-points): 5 s (bands at 12 k-points) and 6 s (bands at 48 k-points) on 4 vCPUs (AMD EPYC).", "r²SCAN+SOC single point with band energies (2 atoms, 128 k-points, with a search for the band edges over many further k-points): 8 s on 4 vCPUs (Intel Xeon).", "Together these used 8.7 vCPU-minutes."]}}